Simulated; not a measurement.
{"formula": "RuGa", "space_group": "Pm-3m", "property": "electron–phonon coupling and superconductivity", "method": {"name": "Harmonic phonons and their coupling to the electrons by linear response in r²SCAN, without spin–orbit coupling, and then the isotropic Eliashberg equations, with an assumed μ* of 0.13, the conventional value (arXiv:cond-mat/9604124), which we take at the phonons' root mean square energy", "program": "dft", "known_error": "In our tests on 39 superconductors it gave 0.3 to 5.5 times the measured transition temperature, and typically 1.3 times, on 20 its λ was typically 1.5 times the value inferred from experiment, and a few metals that hardly superconduct, or don't, got transitions of up to 12 K."}, "notes": ["The mesh of phonons stands for a supercell 13 Å wide. The electrons' smearing of 0.4 eV, with which the phonons were calculated, can hide a weak charge-density wave. For the sums over the Fermi surface, the phonons and their coupling were interpolated onto a much denser mesh.", "Spin fluctuations are left out, and if they are strong here they would lower the transition, or remove it.", "Our own script gets the gap at 0 K, which is Δ and not 2Δ, from the isotropic transition by Mitrović's fit, the coherence length from that gap, and the penetration depth from λ and the plasma energy, as means over directions for a crystal without defects."], "caution": "Some of these results are doubtful; see the notes after them.", "values": {"electron_phonon_coupling_lambda": 0.5, "lambda_by_the_element_that_moves": {"Ru": 0.34, "Ga": 0.16}, "three_lowest_branches_share_of_lambda_percent": 89, "most_strongly_coupled_share_of_the_zone_that_gives_half_of_lambda_percent": 30, "superconducting_temperature_K": 1.1, "superconducting_temperature_at_other_mu_star_K": {"0.10": 2.0, "0.16": 0.58}, "superconducting_temperature_anisotropic_K": 0.96, "superconducting_temperature_by_mcmillans_formula_K": 1.2, "superconducting_temperature_by_allen_and_dynes_formula_K": 1.3, "superconducting_gap_meV": 0.17, "london_penetration_depth_nm": 32, "coherence_length_nm": 470, "sommerfeld_coefficient_with_phonon_enhancement_mJ_per_K2_per_mol_of_formula_units": 6.2, "states_of_both_spins_at_fermi_level_per_eV_per_atom": 0.88, "plasma_energy_eV": 7.6, "root_mean_square_fermi_speed_1e6_m_per_s": 0.58, "coupling_weighted_logarithmic_mean_phonon_energy_meV": 15, "coupling_weighted_root_mean_square_phonon_energy_meV": 16, "lambda_times_mean_square_phonon_energy_meV2": 130, "phonon_energy_below_which_half_of_lambda_lies_meV": 15, "highest_phonon_energy_meV": 32}, "structure": {"cell": {"a": 2.998}, "sites": [["Ru", "1a", 0, 0, 0], ["Ga", "1b", 0.5, 0.5, 0.5]], "relaxed_in": "r²SCAN", "starting_structure": "a measured one from the Crystallography Open Database"}, "ground_state": {"method": "r²SCAN", "program": "dft", "energy_above_hull_meV_per_atom": 5, "magnetic_order": "none"}, "notes_on_the_results": {"notes": ["The anisotropic transition temperature is from equations that let the gap vary over the Fermi surface, and follow the density of states away from the Fermi level. At a quarter of that temperature, the middle 90% of the states at the Fermi level have gaps of 0.102 to 0.195 meV, a spread of 70% of their mean. With a transition under 1 K, that spread is unsure, and isn't among the values.", "With an eighth of the points on the mesh for the Fermi surface, λ comes out within 1%, and the transition within 0.1 K. The full mesh's density of states is within 3% of the converged one. The phonons' own mesh wasn't refined. At q = (0.5, 0, 0) and q = (0.5, 0.5, 0) in the reciprocal axes of the cell that is given, where a distortion would double the primitive cell, the phonons are merely interpolated, so an instability there could be missed.", "The remaining notes are on the crystal's structure and ground state.", "Learned potentials relaxed some other structures of this formula and put them higher, and DFT didn't calculate them, so one may still be lower."]}, "run_times": {"this_property": ["r²SCAN single point (2 atoms, 500 k-points): 3 s on 4 vCPUs (AMD EPYC).", "r²SCAN relaxation, 2 runs (2 atoms): 5 s (3,456 k-points, 4 steps) and 5 s (8,788 k-points, 2 steps) on 4 vCPUs (Intel Xeon 6975P-C).", "r²SCAN DFPT electron–phonon coupling with its ground state, Boltzmann resistivity and Eliashberg equations (2 atoms, 1,458 k-points, 54-point q-mesh, 27,648-point fine k- and q-mesh): 3.6 min on 16 vCPUs (AMD EPYC).", "Together these used 59 vCPU-minutes."]}}